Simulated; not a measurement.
{"formula": "Zr3Cu4Si4", "space_group": "Immm", "property": "shifts of the vibrations at Γ with pressure", "method": {"name": "harmonic modes at Γ, from force constants by perturbation theory in r²SCAN, in cells with 2% less and more volume, with the shape and atoms relaxed", "program": "The DFT code, with our own scripts for the modes and their slopes", "known_error": "In our only test on a metal, Sb, the slope was nearly twice the measured one, while in 14 insulators without moments, half of 62 measured slopes, all under 10 cm⁻¹ per GPa, were met within 0.4."}, "notes": ["A Grüneisen parameter is −d ln ν/d ln V, and a slope is that times the frequency over the bulk modulus, both at zero pressure and 0 K.", "In our tests, two codes' Grüneisen parameters differed by up to 0.15 for lines above 170 cm⁻¹, and mostly by up to 0.4 for those from 90 to 150, and none under 90 was compared. For a line near 90 cm⁻¹ that pressure softens fast, they were −5.9 and −4.4.", "In our tests on 20 non-magnetic metals in r²SCAN, 1.5 times the k-points along each axis changed the highest line's Grüneisen parameter by 3% or less in 18, and by 10 and 14% in the other two.", "The k-points can move a metal's low modes far: in our tests a denser mesh raised one by half in one metal, and made a large imaginary one real in another."], "caution": "Some of these results are doubtful; see the notes after them.", "structure": {"cell": {"a": 3.929, "b": 6.366, "c": 13.064}, "sites": [["Zr", "2a", 0, 0, 0], ["Zr", "4j", 0.5, 0, 0.3747], ["Cu", "8l", 0, 0.3082, 0.3305], ["Si", "4h", 0, 0.1907, 0.5], ["Si", "4i", 0, 0, 0.2155]], "relaxed_in": "r²SCAN", "starting_structure": "a calculated one from the Materials Project"}, "values": {"highest_mode_slope_cm-1_per_GPa": 4.4, "highest_mode_gruneisen_parameter": 1.72, "least_gruneisen_parameter_of_modes_from_50_cm-1": 1.3, "modes": [{"frequency_cm-1": 58, "symmetry": "B3g", "allowed_in": "Raman", "gruneisen_parameter": 2.3, "slope_cm-1_per_GPa": 0.8, "kinetic_energy_and_motion": "Cu 51%, Zr 41%"}, {"frequency_cm-1": 105, "symmetry": "B2g", "allowed_in": "Raman", "gruneisen_parameter": 1.9, "slope_cm-1_per_GPa": 1.2, "kinetic_energy_and_motion": "Cu 86%"}, {"frequency_cm-1": 115, "symmetry": "B2u", "allowed_in": "infrared", "gruneisen_parameter": 1.3, "slope_cm-1_per_GPa": 1.0, "kinetic_energy_and_motion": "Cu 65%, Zr 21%"}, {"frequency_cm-1": 127, "symmetry": "B3g", "allowed_in": "Raman", "gruneisen_parameter": 1.9, "slope_cm-1_per_GPa": 1.6, "kinetic_energy_and_motion": "Cu 55%, Zr 36%"}, {"frequency_cm-1": 145, "symmetry": "B3u", "allowed_in": "infrared", "gruneisen_parameter": 1.6, "slope_cm-1_per_GPa": 1.5, "kinetic_energy_and_motion": "Zr 47%, Cu 38%"}, {"frequency_cm-1": 145, "symmetry": "Ag", "allowed_in": "Raman", "gruneisen_parameter": 2.2, "slope_cm-1_per_GPa": 2.1, "kinetic_energy_and_motion": "Cu 81%, Zr 17%"}, {"frequency_cm-1": 153, "symmetry": "B1g", "allowed_in": "Raman", "gruneisen_parameter": 2.3, "slope_cm-1_per_GPa": 2.3, "kinetic_energy_and_motion": "Cu 100%"}, {"frequency_cm-1": 153, "symmetry": "Au", "allowed_in": "neither Raman nor infrared", "gruneisen_parameter": 2.2, "slope_cm-1_per_GPa": 2.2, "kinetic_energy_and_motion": "Cu 100%"}, {"frequency_cm-1": 159, "symmetry": "B2u", "allowed_in": "infrared", "gruneisen_parameter": 2.2, "slope_cm-1_per_GPa": 2.3, "kinetic_energy_and_motion": "Zr 74%, Cu 24%"}, {"frequency_cm-1": 164, "symmetry": "B1u", "allowed_in": "infrared", "gruneisen_parameter": 1.9, "slope_cm-1_per_GPa": 2.0, "kinetic_energy_and_motion": "Zr 85%"}, {"frequency_cm-1": 168, "symmetry": "B3g", "allowed_in": "Raman", "gruneisen_parameter": 2.1, "slope_cm-1_per_GPa": 2.3, "kinetic_energy_and_motion": "Cu 76%, Zr 20%"}, {"frequency_cm-1": 182, "symmetry": "B1u", "allowed_in": "infrared", "gruneisen_parameter": 2.03, "slope_cm-1_per_GPa": 2.4, "kinetic_energy_and_motion": "Zr 54%, Cu 46%"}, {"frequency_cm-1": 190, "symmetry": "B2g", "allowed_in": "Raman", "gruneisen_parameter": 1.96, "slope_cm-1_per_GPa": 2.4, "kinetic_energy_and_motion": "Zr 95%"}, {"frequency_cm-1": 193, "symmetry": "Ag", "allowed_in": "Raman", "gruneisen_parameter": 1.75, "slope_cm-1_per_GPa": 2.2, "kinetic_energy_and_motion": "Zr 66%, Cu 22%"}, {"frequency_cm-1": 194, "symmetry": "B2u", "allowed_in": "infrared", "gruneisen_parameter": 2.22, "slope_cm-1_per_GPa": 2.8, "kinetic_energy_and_motion": "Zr 49%, Cu 35%, Si 16%"}, {"frequency_cm-1": 195, "symmetry": "B3u", "allowed_in": "infrared", "gruneisen_parameter": 1.97, "slope_cm-1_per_GPa": 2.5, "kinetic_energy_and_motion": "Zr 88%"}, {"frequency_cm-1": 238, "symmetry": "Ag", "allowed_in": "Raman", "gruneisen_parameter": 1.86, "slope_cm-1_per_GPa": 2.8, "kinetic_energy_and_motion": "Cu 83%"}, {"frequency_cm-1": 242, "symmetry": "B1u", "allowed_in": "infrared", "gruneisen_parameter": 2.02, "slope_cm-1_per_GPa": 3.1, "kinetic_energy_and_motion": "Cu 86%"}, {"frequency_cm-1": 272, "symmetry": "B2u", "allowed_in": "infrared", "gruneisen_parameter": 2.18, "slope_cm-1_per_GPa": 3.8, "kinetic_energy_and_motion": "Si 68%, Cu 29%; stretches Cu–Si"}, {"frequency_cm-1": 288, "symmetry": "B2u", "allowed_in": "infrared", "gruneisen_parameter": 1.68, "slope_cm-1_per_GPa": 3.1, "kinetic_energy_and_motion": "Si 83%"}, {"frequency_cm-1": 299, "symmetry": "B1g", "allowed_in": "Raman", "gruneisen_parameter": 1.52, "slope_cm-1_per_GPa": 2.9, "kinetic_energy_and_motion": "Si 100%"}, {"frequency_cm-1": 307, "symmetry": "B1u", "allowed_in": "infrared", "gruneisen_parameter": 1.81, "slope_cm-1_per_GPa": 3.6, "kinetic_energy_and_motion": "Si 86%; stretches Cu–Si"}, {"frequency_cm-1": 308, "symmetry": "B3g", "allowed_in": "Raman", "gruneisen_parameter": 1.83, "slope_cm-1_per_GPa": 3.6, "kinetic_energy_and_motion": "Si 90%; stretches Cu–Si"}, {"frequency_cm-1": 317, "symmetry": "Ag", "allowed_in": "Raman", "gruneisen_parameter": 1.78, "slope_cm-1_per_GPa": 3.6, "kinetic_energy_and_motion": "Si 82%; stretches Cu–Si"}, {"frequency_cm-1": 330, "symmetry": "B3u", "allowed_in": "infrared", "gruneisen_parameter": 1.68, "slope_cm-1_per_GPa": 3.6, "kinetic_energy_and_motion": "Si 79%, Zr 21%"}, {"frequency_cm-1": 376, "symmetry": "B3u", "allowed_in": "infrared", "gruneisen_parameter": 1.76, "slope_cm-1_per_GPa": 4.2, "kinetic_energy_and_motion": "Si 88%; stretches Cu–Si"}, {"frequency_cm-1": 378, "symmetry": "B3g", "allowed_in": "Raman", "gruneisen_parameter": 1.6, "slope_cm-1_per_GPa": 3.9, "kinetic_energy_and_motion": "Si 90%; stretches Cu–Si"}, {"frequency_cm-1": 384, "symmetry": "B1u", "allowed_in": "infrared", "gruneisen_parameter": 1.62, "slope_cm-1_per_GPa": 4.0, "kinetic_energy_and_motion": "Si 89%; stretches Cu–Si"}, {"frequency_cm-1": 389, "symmetry": "B2g", "allowed_in": "Raman", "gruneisen_parameter": 1.73, "slope_cm-1_per_GPa": 4.3, "kinetic_energy_and_motion": "Si 87%; stretches Cu–Si"}, {"frequency_cm-1": 395, "symmetry": "Ag", "allowed_in": "Raman", "gruneisen_parameter": 1.72, "slope_cm-1_per_GPa": 4.4, "kinetic_energy_and_motion": "Si 98%; stretches Si–Si"}], "bulk_modulus_GPa": 156, "percent_change_of_axes_for_1_percent_of_volume": {"a": 0.3, "b": 0.38, "c": 0.33}}, "ground_state": {"method": "r²SCAN", "program": "dft", "energy_above_hull_meV_per_atom": 0, "magnetic_order": "none"}, "notes_on_the_results": {"notes": ["If it's really a metal, free electrons largely hide the infrared lines.", "A separate calculation of its harmonic spectrum, by frozen waves, found no imaginary mode at its own wavevectors."]}, "run_times": {"this_property": ["r²SCAN relaxation in a fixed cell, 6 runs (11 atoms, 512 k-points): from 13 s (2 steps) to 21 s (4 steps) on 16 vCPUs (AMD EPYC), summing to 97 s.", "r²SCAN DFPT Γ-point phonons with their ground state, 3 runs (11 atoms, 512 k-points): 25 to 29 min each on 16 vCPUs (AMD EPYC), summing to 79 min.", "Together these used 21 vCPU-hours."]}}